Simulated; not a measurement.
{"formula": "SrCr3O(PO4)3", "space_group": "P2_1/m", "property": "band gap", "method": {"name": "HSE06, without phonons or spin–orbit coupling", "program": "dft", "known_error": "In our tests on 44 magnetic insulators of 3d metals, HSE06 missed the measured gap, mostly an edge of absorption, by 0.7 eV on average, and was usually too wide."}, "notes": ["Excitations within a partly filled d shell can absorb light far below this gap.", "Coordinates of k are in the reciprocal axes of the conventional cell.", "The remaining notes are on the crystal's structure and ground state.", "r²SCAN+U can choose the wrong magnetic order, or give one to a crystal that really has none."], "caution": "The crystal's structure or ground state is in some doubt; see the notes after the results.", "values": {"band_gap_eV": 2.85, "gap_type": "direct", "valence_top_at": "zone-boundary point k = (0, 0, 0.5)", "conduction_bottom_at": "zone-boundary point k = (0, 0, 0.5)", "least_direct_gap_eV": 2.85, "sizes_of_the_largest_moments_within_atomic_spheres_μB": {"Cr": 2.48}}, "structure": {"cell": {"a": 7.435, "b": 6.323, "c": 10.377, "beta": 100.77}, "sites": [["Sr", "2e", 0.321, 0.25, 0.795], ["Cr", "2a", 0, 0, 0], ["Cr", "2e", 0.3584, 0.25, 0.1977], ["Cr", "2e", 0.7736, 0.25, 0.4425], ["P", "2e", 0.207, 0.25, 0.4759], ["P", "2e", 0.6868, 0.25, 0.1125], ["P", "2e", 0.7456, 0.25, 0.7648], ["O", "2e", 0.0091, 0.25, 0.4], ["O", "2e", 0.1211, 0.25, 0.0957], ["O", "2e", 0.3396, 0.25, 0.3815], ["O", "2e", 0.4885, 0.25, 0.038], ["O", "2e", 0.6503, 0.25, 0.2566], ["O", "2e", 0.8061, 0.25, 0.633], ["O", "2e", 0.9244, 0.25, 0.8735], ["O", "4f", 0.2085, 0.5507, 0.9105], ["O", "4f", 0.2454, 0.0589, 0.5706], ["O", "4f", 0.3724, 0.5609, 0.2114]], "relaxed_in": "r²SCAN+U (U = 1 eV on Cr)", "starting_structure": "a guess, made by putting other elements into a known structure and scaling its cell"}, "ground_state": {"method": "r²SCAN+U", "program": "dft", "energy_above_hull_meV_per_atom": 15, "band_gap_eV": 1.33, "magnetic_order": "ferrimagnetic", "kind_of_order_is_decided_in_this_method": false}, "notes_on_the_results": {"notes": ["Both edges belong to the majority spin.", "The valence bands are as high at Γ, to within 0.01 eV.", "The remaining notes are on the crystal's structure and ground state.", "The magnetic order is undecided, since the lowest states are too close to rank with confidence.", "The gap depends on the order: in r²SCAN+U and on the same k-points, another state, with opposed spins and no net moment, has a gap that is 0.52 eV wider."]}, "run_times": {"this_property": ["HSE06 single point with band energies (40 atoms, 18 k-points, bands at 7 k-points, spin-polarised): 2.5 min on 16 vCPUs (AMD EPYC)."]}}